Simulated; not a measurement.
{"formula": "YMgInSn", "space_group": "Pmmm", "property": "electric field gradients and quadrupole couplings", "method": {"name": "r²SCAN", "program": "dft", "known_error": "In our tests on 74 crystals, 83 quadrupole couplings of various elements lay typically 10% from the measured ones, and within 25% four times in five, though small ones can be far off."}, "notes": ["The gradients are for atoms at rest. Vzz is the tensor's principal value of largest size. A coupling is the size of eQVzz/h, for the isotope's tabulated quadrupole moment Q (Stone, IAEA, INDC(NDS)-0833, 2021).", "Spin–orbit coupling is left out, which can move the gradients at and beside In and Sn. In our tests it moved some heavy elements' by next to nothing, and Bi's in Bi₂Se₃ by over half."], "caution": "Some of these results are doubtful; see the notes after them.", "values": {"sites": {"Y": {"Vzz_1e21_V_per_m2": -1.13, "asymmetry": 0.18}, "Mg": {"Vzz_1e21_V_per_m2": 0.71, "asymmetry": 0.54, "isotope": "25Mg", "quadrupole_coupling_size_MHz": 3.4, "highest_NQR_line_MHz": 0.97}, "In": {"Vzz_1e21_V_per_m2": -14.2, "asymmetry": 0.63, "Vzz_axis": "along a", "isotope": "115In", "quadrupole_coupling_size_MHz": 266, "highest_NQR_line_MHz": 42.8}, "Sn": {"Vzz_1e21_V_per_m2": 18.2, "asymmetry": 0.6}}}, "structure": {"cell": {"a": 4.426, "b": 4.625, "c": 4.738}, "sites": [["Y", "1a", 0, 0, 0], ["Mg", "1g", 0, 0.5, 0.5], ["In", "1d", 0.5, 0, 0.5], ["Sn", "1f", 0.5, 0.5, 0]], "relaxed_in": "r²SCAN", "starting_structure": "a calculated one from the Alexandria database"}, "ground_state": {"method": "r²SCAN", "program": "dft", "energy_above_hull_meV_per_atom": 35, "magnetic_order": "none"}, "notes_on_the_results": {"notes": ["By Löwdin's projections, In's p orbital along the axis of Vzz holds 1.04 electrons, and the two across it 0.71 each on average. These counts move charge from anions to cations, so they compare only between sites with like neighbours, and to about 0.03 electron. In our tests such counts followed large changes of a gradient, but not always those of about 10%.", "At Y, Mg and Sn, a coarser mesh of k-points may change the gradient by up to a quarter, or by 0.04 × 10²¹ V/m² where it is small."]}, "run_times": {"this_property": ["r²SCAN single point with electric field gradients, 2 runs (4 atoms): 10 s (4,056 k-points) and 27 s (10,404 k-points) on 16 vCPUs (AMD EPYC).", "r²SCAN single point (4 atoms, 2,200 k-points): 21 s on 4 vCPUs (AMD EPYC).", "Together these used 11 vCPU-minutes."]}}